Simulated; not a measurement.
{"formula": "Ta2NbPd8", "space_group": "C2/m", "property": "Bader charges", "method": {"name": "r²SCAN, with Bader's analysis of the density", "program": "our DFT code", "known_error": "In our tests on over 100 crystals, our DFT code's and VASP's mean charges of an element differed by 0.01 e in the median, and by about 0.3 e at most, in perchlorates, where our DFT code's match a calculation with all the electrons."}, "notes": ["Sites are numbered by element in the order of the structure's list, and are given only where an element's atoms differ by 0.05 e or more.", "A Bader charge is not an oxidation state: in a salt it's usually smaller, and in an alloy it also counts how the atoms share the space.", "Our own script averages the atoms' charges, and gives any maximum of the density on a bond between two like atoms of a non-metal or metalloid to those atoms.", "Electrons between the atoms, as in an electride, count as an atom's unless the density has a maximum there.", "The values leave out spin–orbit coupling."], "structure": {"cell": {"a": 14.078, "b": 3.989, "c": 6.437, "beta": 108.87}, "sites": [["Ta", "4i", 0.2821, 0, 0.3438], ["Nb", "2a", 0, 0, 0], ["Pd", "4i", 0.1016, 0, 0.447], ["Pd", "4i", 0.1795, 0, 0.911], ["Pd", "4i", 0.3565, 0, 0.8055], ["Pd", "4i", 0.4583, 0, 0.2653]], "relaxed_in": "r²SCAN", "starting_structure": "a calculated one from the Alexandria database"}, "values": {"mean_charges_e": {"Ta": 1.55, "Nb": 1.47, "Pd": -0.57}, "charges_of_unlike_sites_e": {"Pd1": -0.65, "Pd2": -0.54, "Pd3": -0.65, "Pd4": -0.44}, "mean_basin_volumes_Å3": {"Ta": 13.0, "Nb": 13.1, "Pd": 16.5}}, "ground_state": {"method": "r²SCAN", "program": "our DFT code", "energy_above_hull_meV_per_atom": 74, "magnetic_order": "none"}, "run_times": {"this_property": ["Our DFT code, r²SCAN single point with Bader charges (11 atoms, 560 k-points): 23 s on 16 vCPUs (Intel Xeon)."]}}